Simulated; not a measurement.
{"material": "amorphous SiO₂/largely crystalline HfO₂ with an oxide layer of 75% Ca and 25% Sr", "family": "dipole layers between amorphous silica and largely crystalline hafnia", "design": {"dopant": "Sr", "codopant": "Ca", "share": 75}, "added_cations_1e14_per_cm2": {"Ca": 5.44, "Sr": 1.81}, "method": "Learned potentials made this structure. NEP89 quenched the two films, and PET-MAD relaxed them, and then, with every mass set to 25 u, melted the middle of the stack at 5000 K, held it at 3200 K for 4.5 ps, cooled it to 1400 K in 9 ps and then to 100 K, and relaxed it. r²SCAN at 500 eV (PAW, Γ point, dipole correction) then relaxed it for up to 12 steps, towards 0.12 eV/Å. Atoms tagged 0 stayed where the potentials put them, and those tagged 2 moved as one body. The undoped stacks' and crystalline oxides' values were calculated beforehand in the DFT code, with the same PAW files. A threshold shift is the vacuum step of a blank, which is the same stack with a layer of HfO₂, less this stack's.", "check_against_measurements": "This method missed its check: for six elements, differences between mean shifts were 0.32 V off, where 0.25 was allowed and predicting no change gives 0.44. That supports a large change's direction, and not its size. The other quantities are unchecked. No measured shift was compared for Ca. Measured with Sr alone, in other stacks: the most negative of five caps of unknown dose (Kirsch et al., Applied Physics Letters, 2008), whose shifts were 0.25 to 0.6 V in size (Sivasubramani et al., VLSI Symposium 2007).", "limits": "There is no silicon channel, gate metal or fixed charge, and the layer was put at the interface by hand. The potentials have no explicit long-range electrostatics. PET-MAD's energies favour large dipoles more than r²SCAN's do, so it probably exaggerates differences between layers. The slab's free faces can set its gap. The melt's height is fixed by an assumed volume for each oxide, which the added thickness mostly repeats.", "note": "This is one small glass. Its step scatters from glass to glass by 0.6 to 1.2 V, depending on the layer, so only the mean of many is a prediction. A state's shares are as the DFT code divides it among the atoms, and another division would give other shares.", "zero_of_the_shifts": "The blank only adds HfO₂ to HfO₂, which should shift nothing, yet its vacuum step lies 0.26 ± 0.05 V from that of the stack with no layer, for an unknown cause. So the zero of these shifts is unsure by about that much, and those from the blank were mostly more negative than the measured ones.", "threshold_shift_of_all_cells_V": {"mean": -0.994, "standard_error": 0.088, "cells": 128, "mean_from_the_stack_with_no_layer": -0.729}, "r2SCAN": {"vacuum_step_hafnia_less_silica_eV": -0.565, "slab_gap_eV": 4.223, "highest_filled_state_shares": {"Si": 0.0, "O": 0.94, "Hf": 0.04, "Ca": 0.02, "Sr": 0.0}, "lowest_empty_state_shares": {"Si": 0.0, "O": 0.39, "Hf": 0.61, "Ca": 0.0, "Sr": 0.0}, "threshold_shift_V": -1.347, "largest_force_left_eV_per_angstrom": 0.058, "dopants": {"Ca": {"effective_coordination_number": 5.42, "oxygen_bond_angstrom": 2.398, "share_of_its_oxygens_on_Si": 0.64, "share_of_its_oxygens_on_Hf": 0.54}, "Sr": {"effective_coordination_number": 4.89, "oxygen_bond_angstrom": 2.522, "share_of_its_oxygens_on_Si": 0.8, "share_of_its_oxygens_on_Hf": 0.3}}, "Si_O_Si_bridges": 41, "oxygens_on_one_Si": 14, "O_O_bonds": 0}, "structure_from_the_learned_potentials": {"cell_angstrom": [10.5, 10.5, 29.0], "elements": "Si Si O O O O Si Si O Si Si Si O O Si O O O O O Si Si Si O Si Si O O Si Si O Si O O O O O Si Si O O O O O O O O O O O Si O Si O O O Si O O O Si O O O O O O O O Si Si O O O O O O O O Hf Hf O Hf Hf O O Hf O O Hf Hf O O O Hf O O O O O O O Hf O O Hf Hf Hf Hf O O Hf Hf O O O Hf Hf O O O O O O Hf O O Hf Hf O O O O Hf O O Hf O O O Hf O Hf O O O Ca Ca O Sr Sr Ca O O Ca Ca Ca O O O", "tags": "0101000101110111110101010110000011101111000110111011010110100001100110101222221122222221122112121212111111122221122122211121221212122111112211111111111111111111", "positions_angstrom": [[0.085, 1.847, 6.41], [1.151, 8.312, 9.52], [5.733, 1.923, 9.072], [2.015, 1.023, 11.292], [9.48, 2.924, 5.778], [9.494, 8.159, 6.349], [8.336, 3.964, 6.405], [1.722, 10.062, 12.071], [6.788, 7.422, 6.12], [3.219, 2.093, 11.428], [6.997, 1.887, 10.059], [5.81, 0.375, 12.354], [6.843, 3.628, 5.831], [3.913, 6.079, 13.817], [6.018, 8.021, 10.999], [2.837, 3.184, 12.585], [6.18, 6.686, 11.972], [1.407, 6.882, 14.45], [8.656, 5.58, 6.301], [6.669, 5.384, 14.255], [0.212, 9.227, 6.7], [1.501, 3.546, 13.511], [4.4, 2.756, 8.677], [8.134, 4.595, 12.505], [8.275, 7.118, 6.781], [8.648, 7.319, 9.888], [1.892, 8.988, 10.776], [4.267, 8.167, 5.338], [3.259, 9.254, 6.088], [3.869, 7.798, 8.457], [1.657, 8.867, 5.977], [5.261, 3.991, 6.092], [8.466, 5.868, 16.16], [8.422, 5.816, 10.374], [0.838, 2.231, 14.18], [4.216, 2.88, 5.466], [5.512, 9.28, 11.932], [7.214, 8.704, 16.532], [8.402, 4.319, 10.94], [3.574, 2.959, 10.071], [1.594, 2.156, 5.86], [10.28, 0.24, 6.213], [2.362, 7.375, 8.884], [4.927, 7.88, 9.766], [2.772, 9.914, 13.282], [8.092, 7.309, 8.402], [8.373, 1.483, 9.309], [4.564, 1.367, 11.98], [7.107, 3.436, 10.542], [3.715, 9.208, 7.659], [6.89, 5.992, 15.777], [7.575, 8.331, 10.569], [5.203, 6.975, 6.017], [3.134, 6.313, 16.272], [8.313, 3.641, 7.986], [0.236, 9.715, 12.571], [7.418, 6.052, 12.925], [0.012, 2.103, 8.011], [10.269, 7.574, 10.136], [4.516, 6.73, 7.457], [3.172, 1.799, 6.137], [5.078, 5.465, 5.392], [3.427, 1.845, 7.748], [0.431, 4.612, 13.019], [9.686, 3.563, 10.244], [3.462, 0.288, 5.581], [4.916, 3.97, 7.704], [6.245, 0.434, 13.884], [6.96, 0.879, 11.318], [9.313, 2.744, 8.879], [2.644, 5.913, 14.771], [0.502, 9.185, 8.319], [0.37, 6.114, 19.646], [4.257, 4.346, 21.849], [1.78, 2.591, 23.607], [4.589, 6.096, 23.661], [9.839, 2.589, 23.662], [1.78, 6.094, 23.608], [2.751, 0.874, 17.904], [9.395, 6.074, 18.148], [3.146, 9.593, 22.134], [7.029, 9.595, 23.605], [5.734, 7.842, 23.235], [0.483, 4.338, 23.236], [4.257, 0.844, 21.85], [1.729, 7.844, 21.648], [0.482, 7.84, 23.235], [3.529, 9.542, 16.174], [0.207, 2.72, 19.749], [0.485, 0.839, 23.237], [8.397, 9.592, 22.134], [8.677, 2.516, 16.109], [5.669, 6.393, 19.245], [9.509, 0.84, 21.849], [3.928, 2.58, 17.943], [6.979, 7.84, 21.648], [5.342, 1.191, 18.421], [1.78, 9.591, 23.607], [0.406, 9.631, 19.365], [7.031, 6.095, 23.608], [5.674, 5.406, 16.633], [2.854, 9.712, 19.982], [6.764, 4.557, 19.592], [6.615, 7.602, 15.506], [5.082, 3.969, 18.817], [1.532, 7.892, 19.519], [1.424, 4.338, 19.479], [3.146, 6.095, 22.134], [5.732, 0.842, 23.236], [4.588, 9.592, 23.661], [7.027, 2.591, 23.606], [4.096, 9.771, 18.098], [9.843, 9.86, 17.526], [9.84, 6.09, 23.659], [1.729, 4.342, 21.651], [8.178, 0.75, 18.049], [8.396, 2.589, 22.135], [8.397, 6.09, 22.134], [4.586, 2.596, 23.662], [0.174, 1.184, 17.848], [2.828, 2.57, 19.95], [10.498, 4.418, 17.678], [9.507, 4.338, 21.85], [7.766, 2.57, 19.918], [3.146, 2.595, 22.134], [6.979, 0.842, 21.65], [2.712, 4.256, 17.889], [5.732, 4.344, 23.237], [9.217, 2.636, 18.081], [6.977, 4.344, 21.651], [8.182, 6.207, 19.968], [1.729, 0.845, 21.649], [9.508, 7.841, 21.847], [6.882, 7.944, 19.629], [8.142, 9.556, 20.074], [2.914, 5.959, 19.933], [6.902, 0.642, 19.57], [2.292, 4.292, 14.8], [4.258, 7.844, 21.847], [9.839, 9.59, 23.661], [1.43, 0.958, 19.514], [0.127, 7.759, 17.733], [4.029, 5.845, 18.063], [5.579, 9.423, 19.6], [0.485, 9.986, 15.936], [7.918, 7.931, 17.824], [4.696, 4.019, 14.401], [6.6, 1.189, 16.124], [3.134, 7.873, 18.25], [9.526, 0.459, 14.174], [4.559, 8.475, 14.205], [0.147, 7.224, 12.69], [8.055, 4.402, 18.181], [8.345, 9.665, 15.938], [2.371, 0.783, 15.358], [9.758, 4.245, 15.149], [1.756, 8.166, 16.219], [8.544, 7.112, 13.189], [4.459, 2.401, 16.022], [5.965, 9.568, 17.014]]}, "structure_after_r2SCAN": {"cell_angstrom": [10.5, 10.5, 29.0], "elements": "Si Si O O O O Si Si O Si Si Si O O Si O O O O O Si Si Si O Si Si O O Si Si O Si O O O O O Si Si O O O O O O O O O O O Si O Si O O O Si O O O Si O O O O O O O O Si Si O O O O O O O O Hf Hf O Hf Hf O O Hf O O Hf Hf O O O Hf O O O O O O O Hf O O Hf Hf Hf Hf O O Hf Hf O O O Hf Hf O O O O O O Hf O O Hf Hf O O O O Hf O O Hf O O O Hf O Hf O O O Ca Ca O Sr Sr Ca O O Ca Ca Ca O O O", "tags": "0101000101110111110101010110000011101111000110111011010110100001100110101222221122222221122112121212111111122221122122211121221212122111112211111111111111111111", "positions_angstrom": [[0.085, 1.847, 6.41], [1.137, 8.31, 9.514], [5.733, 1.923, 9.072], [1.817, 1.17, 11.12], [9.48, 2.924, 5.778], [9.494, 8.159, 6.349], [8.336, 3.964, 6.405], [1.433, 10.252, 11.932], [6.788, 7.422, 6.12], [3.052, 2.195, 11.341], [6.988, 1.933, 10.074], [5.626, 0.467, 12.29], [6.843, 3.628, 5.831], [3.17, 6.533, 13.556], [5.967, 8.104, 10.962], [2.638, 3.286, 12.498], [6.068, 6.715, 11.828], [0.608, 6.895, 14.609], [8.656, 5.58, 6.301], [6.375, 5.644, 14.133], [0.212, 9.227, 6.7], [1.213, 3.807, 13.231], [4.4, 2.756, 8.677], [8.011, 4.653, 12.54], [8.275, 7.118, 6.781], [8.609, 7.353, 9.894], [1.786, 9.063, 10.774], [4.267, 8.167, 5.338], [3.259, 9.254, 6.088], [3.869, 7.798, 8.457], [1.657, 8.867, 5.977], [5.261, 3.991, 6.092], [8.1, 6.304, 16.002], [8.404, 5.855, 10.405], [0.395, 2.557, 13.839], [4.216, 2.88, 5.466], [5.425, 9.352, 11.89], [6.757, 9.118, 16.331], [8.414, 4.363, 10.982], [3.528, 3.054, 10.017], [1.594, 2.156, 5.86], [10.28, 0.24, 6.213], [2.362, 7.375, 8.884], [4.905, 7.954, 9.728], [2.365, 10.156, 13.236], [8.092, 7.309, 8.402], [8.366, 1.494, 9.344], [4.362, 1.371, 11.82], [7.117, 3.481, 10.544], [3.715, 9.208, 7.659], [6.536, 6.396, 15.605], [7.535, 8.394, 10.542], [5.203, 6.975, 6.017], [2.723, 6.724, 16.048], [8.313, 3.641, 7.986], [-0.093, 9.95, 12.306], [7.269, 6.141, 12.831], [0.012, 2.103, 8.011], [10.238, 7.583, 10.098], [4.516, 6.73, 7.457], [3.172, 1.799, 6.137], [5.078, 5.465, 5.392], [3.427, 1.845, 7.748], [0.344, 4.947, 12.552], [9.667, 3.577, 10.249], [3.462, 0.288, 5.581], [4.916, 3.97, 7.704], [5.926, 0.589, 13.84], [6.875, 0.972, 11.369], [9.313, 2.744, 8.879], [2.057, 6.195, 14.659], [0.502, 9.185, 8.319], [-0.154, 6.617, 19.476], [3.684, 4.865, 21.66], [1.208, 3.11, 23.417], [4.017, 6.615, 23.471], [9.266, 3.108, 23.472], [1.208, 6.612, 23.418], [2.253, 1.372, 17.705], [8.893, 6.58, 17.991], [2.574, 10.112, 21.944], [6.456, 10.113, 23.416], [5.162, 8.361, 23.046], [-0.09, 4.857, 23.047], [3.684, 1.363, 21.66], [1.156, 8.362, 21.459], [-0.091, 8.358, 23.046], [3.014, 9.974, 16.022], [-0.317, 3.208, 19.576], [-0.088, 1.358, 23.047], [7.825, 10.111, 21.944], [8.237, 3.058, 15.94], [5.144, 6.901, 19.039], [8.936, 1.359, 21.659], [3.436, 3.061, 17.739], [6.407, 8.358, 21.459], [4.849, 1.656, 18.186], [1.208, 10.11, 23.417], [-0.122, 10.163, 19.184], [6.458, 6.613, 23.419], [5.249, 5.884, 16.408], [2.322, 10.211, 19.778], [6.248, 5.065, 19.404], [6.292, 7.999, 15.241], [4.569, 4.474, 18.615], [0.987, 8.403, 19.322], [0.898, 4.825, 19.286], [2.573, 6.614, 21.945], [5.159, 1.361, 23.047], [4.016, 10.111, 23.471], [6.454, 3.11, 23.416], [3.568, 10.249, 17.927], [9.372, 10.389, 17.323], [9.267, 6.609, 23.469], [1.156, 4.861, 21.461], [7.675, 1.251, 17.858], [7.823, 3.108, 21.945], [7.824, 6.609, 21.944], [4.014, 3.114, 23.472], [-0.31, 1.703, 17.633], [2.307, 3.078, 19.758], [10.021, 4.907, 17.527], [8.934, 4.857, 21.66], [7.218, 3.083, 19.728], [2.574, 3.113, 21.944], [6.406, 1.36, 21.46], [2.203, 4.734, 17.692], [5.159, 4.862, 23.048], [8.709, 3.148, 17.887], [6.404, 4.862, 21.461], [7.641, 6.72, 19.794], [1.157, 1.363, 21.459], [8.935, 8.36, 21.657], [6.351, 8.454, 19.433], [7.603, 10.06, 19.872], [2.383, 6.451, 19.738], [6.388, 1.153, 19.38], [1.873, 4.539, 14.626], [3.685, 8.363, 21.658], [9.266, 10.108, 23.471], [0.913, 1.474, 19.319], [-0.37, 8.285, 17.571], [3.507, 6.323, 17.919], [5.053, 9.933, 19.411], [0.021, 10.438, 15.728], [7.414, 8.337, 17.636], [4.297, 4.557, 14.383], [6.16, 1.609, 15.962], [2.582, 8.341, 18.049], [9.102, 0.73, 13.846], [4.134, 8.8, 14.186], [-0.002, 7.351, 12.544], [7.56, 4.917, 18.016], [7.882, 10.12, 15.787], [1.907, 1.2, 15.175], [9.502, 4.737, 15.014], [1.23, 8.574, 16.003], [8.401, 7.189, 13.089], [4.026, 2.868, 15.845], [5.461, 9.914, 16.809]]}, "run_times": ["melt and quench of 2 cells with the learned potential PET-MAD, 64 runs (160 atoms): 1,913 to 5,039 s each on 4 vCPUs (AMD EPYC, Intel Xeon).", "r²SCAN relaxation, 128 runs (160 atoms): 140 to 830 s each on 16 vCPUs (AMD EPYC, Intel Xeon).", "HSE06 single point, 4 runs (160 atoms): 437 to 638 s each on 16 vCPUs (AMD EPYC)."]}